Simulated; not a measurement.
{"formula": "Pb5SeS4", "space_group": "C2/m", "property": "electric field gradients and quadrupole couplings", "method": {"name": "r²SCAN+rVV10", "program": "dft", "known_error": "In our tests on 74 crystals, 83 quadrupole couplings of various elements lay typically 10% from the measured ones, and within 25% four times in five, though small ones can be far off."}, "notes": ["The gradients are for atoms at rest. Vzz is the tensor's principal value of largest size. A coupling is the size of eQVzz/h, for the isotope's tabulated quadrupole moment Q (Stone, IAEA, INDC(NDS)-0833, 2021). A site's number counts its element's sites in the structure's order.", "Spin–orbit coupling is left out, which can move the gradients at and beside Pb. In our tests it moved some heavy elements' by next to nothing, and Bi's in Bi₂Se₃ by over half.", "We haven't compared a gradient at Pb1, Pb2 and Pb3 with measurement, so the known error doesn't cover it.", "The remaining notes are on the crystal's structure and ground state.", "The ground state's two gaps alone don't show whether spin–orbit coupling has inverted the bands.", "Without spin–orbit coupling, the gap in r²SCAN+rVV10 of a compound of Pb, Bi or Po can be far wider than the real one, as it is in PbTe and Bi₂Te₃.", "With spin–orbit coupling a gap in r²SCAN+rVV10 is usually too narrow, unless the bands are inverted, so it needn't be nearer the real one than the gap without."], "caution": "Some of these results are doubtful; see the notes after them.", "structure": {"cell": {"a": 14.025, "b": 4.229, "c": 10.361, "beta": 119.49}, "sites": [["Pb", "2a", 0, 0, 0], ["Pb", "4i", 0.2021, 0, 0.8051], ["Pb", "4i", 0.3967, 0, 0.6044], ["Se", "2c", 0, 0, 0.5], ["S", "4i", 0.2016, 0, 0.2967], ["S", "4i", 0.4027, 0, 0.1023]], "relaxed_in": "r²SCAN+rVV10", "starting_structure": "a calculated one from the Alexandria database"}, "values": {"sites": {"Pb1": {"Vzz_1e21_V_per_m2": 0.187, "asymmetry": 0.55}, "Pb2": {"Vzz_1e21_V_per_m2": -3.2, "asymmetry": 0.06}, "Pb3": {"Vzz_1e21_V_per_m2": 3.22, "asymmetry": 0.13}, "Se": {"Vzz_1e21_V_per_m2": -1.67, "asymmetry": 0.72}, "S1": {"Vzz_1e21_V_per_m2": -0.55, "asymmetry": 0.36, "Vzz_axis": "at 65° to its shortest bond (to Pb)", "isotope": "33S", "quadrupole_coupling_size_MHz": 0.931, "highest_NQR_line_MHz": 0.475}, "S2": {"Vzz_1e21_V_per_m2": 0.48, "asymmetry": 0.84, "Vzz_axis": "at 29° to its shortest bond (to Pb)", "isotope": "33S", "quadrupole_coupling_size_MHz": 0.802, "highest_NQR_line_MHz": 0.446}}}, "ground_state": {"method": "r²SCAN+rVV10", "program": "dft", "energy_above_hull_meV_per_atom": 3, "magnetic_order": "none"}, "notes_on_the_results": {"notes": ["By Löwdin's projections, S1's p orbital along the axis of Vzz holds 1.58 electrons, and the two across it 1.56 each on average; S2's p orbital along the axis of Vzz holds 1.56 electrons, and the two across it 1.57 each on average. These counts move charge from anions to cations, so they compare only between sites with like neighbours, and to about 0.03 electron. In our tests an imbalance of under 0.2 electron followed the gradient poorly.", "Where the asymmetry is near 1, Vzz's sign and axis say little."]}, "run_times": {"this_property": ["r²SCAN+rVV10 single point with electric field gradients (10 atoms, 144 k-points): 10 s on 16 vCPUs (Intel Xeon).", "r²SCAN+rVV10 single point (10 atoms, 144 k-points): 13 s on 16 vCPUs (Intel Xeon).", "Together these used 6.1 vCPU-minutes."]}}